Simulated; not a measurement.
{"formula": "TaNb3In", "space_group": "C2/m", "property": "Bader charges", "method": {"name": "r²SCAN, with Bader's analysis of the density", "program": "our DFT code", "known_error": "In our tests on over 100 crystals, our DFT code's and VASP's mean charges of an element differed by 0.01 e in the median, and by about 0.3 e at most, in perchlorates, where our DFT code's match a calculation with all the electrons."}, "notes": ["A Bader charge is not an oxidation state: in a salt it's usually smaller, and in an alloy it also counts how the atoms share the space.", "Our own script averages the atoms' charges, and gives any maximum of the density on a bond between two like atoms of a non-metal or metalloid to those atoms.", "Electrons between the atoms, as in an electride, count as an atom's unless the density has a maximum there.", "The values leave out spin–orbit coupling."], "structure": {"cell": {"a": 14.371, "b": 4.761, "c": 5.753, "beta": 107.82}, "sites": [["Ta", "4i", 0.2091, 0, 0.3083], ["Nb", "4i", 0.2072, 0, 0.8042], ["Nb", "4i", 0.3946, 0, 0.1106], ["Nb", "4i", 0.3976, 0, 0.6143], ["In", "2a", 0, 0, 0], ["In", "2c", 0, 0, 0.5]], "relaxed_in": "r²SCAN", "starting_structure": "a calculated one from the Alexandria database"}, "values": {"mean_charges_e": {"Ta": 0.01, "Nb": 0.17, "In": -0.53}, "mean_basin_volumes_Å3": {"Ta": 18.8, "Nb": 17.9, "In": 21.1}}, "ground_state": {"method": "r²SCAN", "program": "our DFT code", "energy_above_hull_meV_per_atom": 57, "magnetic_order": "none"}, "run_times": {"this_property": ["Our DFT code, r²SCAN single point with Bader charges (10 atoms, 576 k-points): 22 s on 16 vCPUs (AMD EPYC)."]}}